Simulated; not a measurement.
{"material": "amorphous Si₇₀B₂₅Zr₅ oxide", "nominal_atomic_percent": {"B": 8.7, "O": 65.22, "Si": 24.35, "Zr": 1.74}, "how_its_cells_were_made": "The learned potential PET-MAD-S 1.6 cooled 6 melts of about 99 atoms (starting temperature 4400 to 4500 K) at 120 K/ps, with its pressure corrected to DFT's, to 45% of their starting temperature, and then to 300 K in a few ps. VASP, in r²SCAN+rVV10 without spin, then relaxed each glass's atoms and volume at 0 K. Springs kept the hot anions from pairing. So fast a quench leaves more disorder than a real glass has, and the composition may really crystallise or unmix.", "cell": "Number 4 of 6. One cell's values scatter about the glass's.", "atoms_in_the_cell": {"B": 8, "O": 64, "Si": 24, "Zr": 2}, "structure": {"method": "A learned potential's quench, last relaxed in r²SCAN+rVV10 by our DFT code.", "cubic_cell_side_angstrom": 11.204, "positions_angstrom": {"B": [[8.09, 10.81, 11.12], [10.39, 7.31, 10.14], [2.43, 0.75, 5.26], [11.09, 9.3, 8.73], [3.79, 3.43, 0.74], [0.07, 4.47, 4.43], [2.42, 10.2, 3.76], [1.66, 4.02, 9.16]], "O": [[3.6, 11.11, 0.17], [2.24, 10.65, 2.43], [7.3, 10.12, 0.77], [5.87, 2.27, 5.35], [1.01, 8.65, 8.42], [7.61, 5.73, 8.75], [3.1, 8.42, 9.99], [3.43, 2.54, 10.96], [1.09, 9.48, 0.4], [6.29, 3.72, 9.72], [5.76, 1.43, 10.91], [4.03, 0.91, 8.96], [6.57, 3.99, 7.13], [5.13, 3.72, 0.9], [0.6, 3.91, 5.56], [1.07, 1.31, 0.49], [3.05, 7.25, 7.64], [7.3, 7.64, 1.72], [4.99, 5.66, 8.47], [5.36, 7.65, 3.52], [7.67, 2.91, 0.66], [7.93, 10.6, 9.76], [2.84, 3.98, 1.56], [0.75, 4.38, 3.23], [10.63, 2.07, 7.02], [10.74, 7.15, 0.24], [3.22, 9.17, 4.11], [1.89, 1.65, 6.1], [10.33, 3.04, 0.81], [5.47, 9.91, 9.07], [3.75, 0.83, 4.9], [7.81, 3.91, 4.76], [8.47, 11.17, 3.01], [8.91, 4.99, 10.95], [3.32, 4.91, 6.55], [3.28, 6.48, 4.41], [10.52, 10.28, 8.06], [1.05, 3.7, 10.34], [3.24, 9.89, 7.73], [2.51, 5.09, 9.11], [1.73, 10.92, 4.72], [8.79, 4.53, 2.35], [7.76, 6.37, 3.95], [5.38, 4.88, 4.95], [10.95, 0.36, 2.47], [9.89, 9.34, 1.55], [3.0, 7.72, 2.04], [9.56, 3.96, 8.56], [7.59, 8.93, 4.04], [10.37, 8.76, 9.93], [3.15, 3.84, 4.17], [8.43, 1.52, 8.17], [7.65, 9.16, 7.77], [5.37, 0.11, 6.84], [10.09, 5.15, 4.51], [8.46, 10.91, 5.58], [9.13, 0.32, 0.44], [10.6, 1.8, 9.66], [1.44, 3.3, 8.03], [10.07, 6.47, 9.17], [1.81, 1.97, 2.92], [7.04, 8.16, 10.31], [5.1, 8.79, 0.84], [6.15, 11.11, 4.31]], "Si": [[6.23, 2.96, 11.15], [6.96, 7.63, 3.32], [10.92, 8.78, 0.47], [8.95, 3.87, 0.91], [4.51, 10.82, 8.12], [4.18, 1.13, 10.57], [0.18, 2.44, 10.92], [2.14, 3.57, 2.95], [9.01, 5.23, 9.36], [1.24, 0.76, 2.02], [9.59, 10.93, 1.91], [9.78, 2.36, 8.38], [3.78, 5.07, 5.01], [3.46, 5.72, 7.95], [3.73, 7.73, 3.46], [8.61, 5.01, 3.87], [6.41, 3.77, 5.54], [6.32, 4.77, 8.51], [7.65, 10.52, 4.24], [2.64, 8.57, 8.47], [5.29, 0.79, 5.35], [6.64, 8.63, 0.63], [6.96, 9.33, 9.2], [0.86, 2.74, 6.64]], "Zr": [[8.71, 10.87, 7.5], [3.17, 9.19, 0.61]]}}, "density": {"method": "The volume that VASP's r²SCAN+rVV10 gave after the learned potential's quench.", "known_error": "It was 4% from the measured density (root mean square) in 45 oxide glasses and dense films.", "g_per_cm3": 2.32}, "thermal_conductivity": {"method": "Calculated by the harmonic theory of Allen and Feldman, in r²SCAN+rVV10 without spin, by our plane-wave PAW DFT code. That relaxed the cell's atoms again at its volume, to 0.003 eV/Å, and found its force constants by perturbation theory, at 500 eV and Γ. They were interpolated to 4×4×4 wavevectors, with the long-ranged forces of the Born charges. A mode's diffusivity sums its couplings to the others by the heat flux, and we gave that sum's delta function a Gaussian's standard deviation of 1.6 meV, which is four spacings of the lower half of the modes. The modes have Bose–Einstein statistics, and the structure is frozen at every temperature. Anharmonicity, the long free paths of sound waves, any electrons' heat and a film's interfaces are left out.", "known_error": "It usually reads low, and it failed its check on films. For about 55 bulk oxide glasses at room temperature, it gave a median 0.8 of the measured value, and 0.65 to 1.1 for eight in ten. About a quarter of those were measured as diffusivities, which we multiplied by our own heat capacities. For 19 oxide and nitride films the median was 0.8 too, but that range was 0.5 to 1.6, and it predicted the changes between one laboratory's films no better than assuming none. In–Zn and In–Ga–Zn oxides read 0.45 to 0.75, and no oxide of Hf or Zr could be checked. Other temperatures are nearly unchecked, and the cold values can be much lower still, as Si₃N₄'s was at 100 K.", "at_300_k_w_per_m_k": 0.77, "along_x_y_and_z_at_300_k_w_per_m_k": [0.836, 0.725, 0.75], "by_temperature_w_per_m_k": {"100 K": 0.398, "150 K": 0.542, "200 K": 0.642, "250 K": 0.715, "300 K": 0.77, "400 K": 0.848, "500 K": 0.898, "600 K": 0.932}}, "dielectric_response": {"method": "Perturbation theory in r²SCAN+rVV10 by our DFT code, on a shifted 2×2×2 mesh, with the ions' part from the harmonic modes at Γ. One soft mode can dominate that part in a cell.", "known_error": "These weren't themselves checked against measurements. In 356 oxide cells both constants were a median 2% above those of a method in VASP, whose static constant erred by about 25% against measured oxides. That one was 1.6 to 1.8 times too high for five of nine films with much La or Zr, and only 0.4 to 0.6 of the four highest measured constants, those of Nb₂O₅, SrTa₂O₆, LaLuO₃ and a bismuth borate.", "electronic_dielectric_constant": 2.25, "static_dielectric_constant": 4.16, "mean_born_charges_e": {"B": 2.21, "O": -1.64, "Si": 3.29, "Zr": 4.34}}, "run_times": ["r²SCAN+rVV10 relaxation, perturbation theory with a field and Allen–Feldman sums in our DFT code (98 atoms): 391 s on 16 vCPUs (AMD EPYC)."]}